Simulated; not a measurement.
{"property": "capture of carriers at a defect's level", "host": "hafnon, HfSiO₄", "formula": "HfSiO4", "space_group": "I4_1/amd", "defect": "Sn on a site of Hf", "symbol": "Sn_Hf", "level": "(+1/0)", "series": ["Capture at the levels of Sn_Hf in hafnon, HfSiO₄", "Capture at the (+1/0) level of Sn_Hf in hafnon, HfSiO₄, alone and with a neighbouring defect", "Capture at the (+1/0) level of defects on a site of Hf in hafnon, HfSiO₄", "Capture at the (+1/0) level of Sn on a cation's site, in several hosts"], "method": "Every value is calculated by DFT, and not measured, in our plane-wave PAW DFT code. Each is under its method's name: the screened hybrid HSE06; DD-r²SCAN, which is r²SCAN with a share of 1/ε∞ = 0.269 of unscreened exact exchange; the middle-range hybrid HISS; or plain r²SCAN, whose gap is too narrow. The cell has 180 sites, on r²SCAN's lattice, with one mean-value k-point and smooth cutoffs centred on 510 eV (HSE06 and HISS) and 540 eV (DD-r²SCAN and r²SCAN). Each charge's start came from a search of many sites, shapes and spins in r²SCAN and HSE06. HSE06 relaxed those starts. To find two states that a downhill path joins, one charge's structure is then given the other charge and relaxed. Each method relaxed both states at those spins, and followed each along the line through the minima, with closed shells kept unpolarised. Lower electronic states were searched for at both minima's structures, and not at the other points. The points take a looser SCF tolerance than the default, which moved a test's energy by under 0.2 meV. Where the carrier leaves its orbital on the defect, the difference of the two curves is extended as a straight line. Levels have Kumagai and Oba's correction (Phys. Rev. B 89, 195205), and count from that method's own band edges. The ions beyond the cell are added, as a second vibration that a point charge displaces, to the relaxation energies, Huang–Rhys factors, light, barriers and cross-sections. Cross-sections follow Alkauskas, Yan and Van de Walle (Phys. Rev. B 90, 075202), on each method's anharmonic curves. All take HSE06's electron–phonon coupling with the bands within 26 meV of the edge, uncorrected for the cell's charge, and a point charge's Sommerfeld factor at HSE06's harmonic mean mass. That analysis is by our own code. There is no spin–orbit coupling, dispersion term, vibrational entropy or narrowing of the gap by vibrations.", "lab_check": {"result": "This kind missed most of the marks that were set before it was compared with measurements. Only its levels passed. The figures are HSE06's, mostly for Si, Ge and GaN, and no gate oxide or silicon nitride was checked.", "levels": "Passed in HSE06 and DD-r²SCAN, and missed in the other two. 55 of 57 were found, and missed by 0.13 eV on average (10% of the gap), and by up to 0.67. DD-r²SCAN's missed by 0.13, HISS's by 0.18 and r²SCAN's by 0.28. Differences within a host missed by 0.14 eV, which is 90% of their mean size, though those over 0.2 eV had the right sign in 93% of pairs. The only three in oxides (Ga₂O₃ and ZnO) were all about 0.4 eV too shallow (34 to 71% of their depth). HSE06's gaps of GaN and AlN are 8% too narrow, and the other hybrids' 5 to 16% too wide. Oxides' gaps may be further off.", "relaxation_energies": "Missed. 20 were too large by 0.17 eV on average (53% of the measured mean), as an offset and not a factor, and the other hybrids' were larger still. In GaN about 0.07 eV of that comes from how the measured ones are defined. Changes within a host were good to 28%, and those over 0.1 eV had the right sign in 96% of pairs. Ten phonon energies were 37% too low, largely as they leave out the ions beyond the cell.", "light": "Missed. All 16 energies were too low, by 0.45 eV on average (17%; DD-r²SCAN's missed by 12% and HISS's by 11%) and by up to 1.3 in ZnO, though changes over 0.2 eV within a host all had the right sign. Ten widths in GaN were within 11% on average, but their order was unreliable.", "cross_sections": "Missed badly. 30 of 44 got a value. The 16 that release under three times their relaxation energy were off by a median factor of 10, and by up to 10⁵. The other 14 were off by a median factor of about 6,000, and by up to 10¹⁰ or more, nearly all too low, as were all 7 at attractive centres.", "barriers": "Missed. The cross-sections' own had a value for only 11, which missed by 0.02 eV on average, or as much as their size. Of the 16 classical barriers on the curves, 8 were under 0.1 eV, and the rest were 0.12 to 2.3 eV. So a high barrier or a small cross-section here doesn't show that the real capture is slow."}, "known_error": "A random sample, of 69 levels of 25 defects, was repeated in HSE06 in a cell about twice as large, at one k-point. In gaps over 2 eV the levels moved by 0.3% of the gap on average, the relaxation energies by 1.5% of their mean and the barriers by 5% of theirs. In narrower gaps those were 1.3%, 7% and 27%, the last mostly in a few cases. Cross-sections typically moved under twofold, but at worst by over 10⁵ (in Ge). By the later, fuller set of those repeats, about one in nine distances between the minima, and one in seven Huang–Rhys factors, moved by 10% or more. Searching 26 crossings in all coordinates changed their barriers by about 20% of their mean, and lowered 5 by over 0.1 eV. In a small cell, VASP's HSE06 repeated 172 sums of the two relaxation energies to 0.3% of their mean in the wider gaps, and to 0.5% in the narrower. In one more it ended in another electronic state, and was 55% higher. A barrier that rests on an extended curve is rough. Searching 47 defects again, with three times the random moves, found a state that was over 0.1 eV lower at 5 of their 154 stable charges (3%), all in oxides.", "definitions": "Q is the mass-weighted distance along the straight line from the higher charge's minimum (x = 0) to the lower's (x = 1). A charge's relaxation energy is its energy at the other's structure above its own minimum. Its phonon energy is from the cell's curvature along Q about that minimum, and its Huang–Rhys factor counts the phonons in its relaxation. A barrier on the curves is the least classical energy at which the two states meet, with the carrier at its band's edge. Tunnelling or a crossing off the line can make a real activation energy far lower, and a repulsive centre's field adds to it. Marcus's is (released − λ)²/4λ, for the mean relaxation energy λ, where the two are within twofold. A capture is inverted if it releases more than the final charge's relaxation energy. Light's energies are vertical ones, between the level and that band's edge. They're given where they lie in the gap and both charges keep the carrier on the defect, and don't show that it glows. A width is at half height, for a Gaussian. It takes one vibration along the line for all those in the cell, and so is narrower than they would give wherever soft and stiff ones both take part. A cross-section is for direct capture by many phonons alone, into one final structure, and is the coefficient over √(3kT/m), with the density-of-states mass. It leaves out capture through excited or hydrogen-like states, other vibrations, Auger capture and light, so a real one can be far larger. The carrier is taken to be in its band, though many oxides trap holes by themselves. A host's atom between the sites, with an empty site beside it, has sometimes just swung aside by about 1 Å, with its bonds whole. A small v is a vacancy.", "band_gap_eV": {"HSE06": 7.24, "DD-r²SCAN": 8.59, "HISS": 8.21, "r²SCAN": 5.99}, "level_above_valence_band_eV": {"HSE06": 0.06, "DD-r²SCAN": 0.76, "HISS": 0.53}, "distance_between_the_minima_u½Å": {"HSE06": 3.43, "DD-r²SCAN": 3.54, "HISS": 3.58}, "longest_move_of_an_atom_Å": {"HSE06": 0.41, "DD-r²SCAN": 0.35, "HISS": 0.34}, "part_of_each_relaxation_energy_from_ions_beyond_the_cell_eV": 0.31, "states": [{"charge": 1, "net_spin_μB": 1, "structure_in_HSE06": "One Sn lies on an 8-fold site of Hf, with 7 O at 2.04 to 2.22 Å.", "relaxation_is_a_rough_one_from_an_extended_curve_in": "HSE06, DD-r²SCAN and HISS", "relaxation_energy_eV": {"HSE06": 1.1, "DD-r²SCAN": 1.48, "HISS": 1.37}, "phonon_energy_meV": {"HSE06": 28, "DD-r²SCAN": 30, "HISS": 31}, "Huang_Rhys_factor": {"HSE06": 32.0, "DD-r²SCAN": 43.0, "HISS": 38.0}}, {"charge": 0, "net_spin_μB": 0, "structure_in_HSE06": "One Sn lies on an 8-fold site of Hf, with 8 O at 2.09 to 2.28 Å.", "relaxation_energy_eV": {"HSE06": 1.62, "DD-r²SCAN": 1.69, "HISS": 1.74}, "phonon_energy_meV": {"HSE06": 33, "DD-r²SCAN": 33, "HISS": 33}, "Huang_Rhys_factor": {"HSE06": 43.0, "DD-r²SCAN": 45.0, "HISS": 47.0}}], "electron_capture": {"reaction": "Sn_Hf(+1) + e⁻ → Sn_Hf(0)", "centre": "attractive", "energy_released_eV": {"HSE06": 7.18, "DD-r²SCAN": 7.83, "HISS": 7.68}, "barrier_on_the_curves_eV": {"HSE06": "over 2.5", "DD-r²SCAN": "over 2.5", "HISS": "over 2.5"}, "Marcus's_barrier_eV": {"HSE06": "over 2.5", "DD-r²SCAN": "over 2.5", "HISS": "over 2.5"}, "emitted_light_eV": {"HSE06": 5.57, "DD-r²SCAN": 6.14, "HISS": 5.94}, "its_width_at_0_K_eV": {"HSE06": 0.64, "DD-r²SCAN": 0.62, "HISS": 0.62}, "doubts_on_the_cross_section": "In HSE06 the capture releases over three times its relaxation energy, where one vibration gives far too little, and other routes usually take over. An attractive centre often captures much faster through its hydrogen-like states.", "direct_multiphonon_cross_section_at_300_K_cm²": {"HSE06": "under 1e-24", "DD-r²SCAN": "under 1e-24", "HISS": "under 1e-24"}, "in_HSE06": {"coupling_eV_per_u½Å": 0.017, "coupling_taken_at": "Sn_Hf(+1)", "Sommerfeld_factor_at_300_K": 23.0}}, "hole_capture": {"reaction": "Sn_Hf(0) + h⁺ → Sn_Hf(+1)", "centre": "neutral", "energy_released_eV": {"HSE06": 0.06, "DD-r²SCAN": 0.76, "HISS": 0.53}, "barrier_rests_on_an_extended_curve_in": "HSE06 and DD-r²SCAN", "Marcus's_barrier_eV": {"HSE06": 0.31, "DD-r²SCAN": 0.11, "HISS": 0.17}, "absorbed_light_that_frees_the_carrier_eV": {"HSE06": 1.68, "DD-r²SCAN": 2.44, "HISS": 2.26}, "direct_multiphonon_cross_section_at_300_K_cm²": {"HSE06": 1.3e-18, "DD-r²SCAN": 1.9e-15, "HISS": 1e-16}, "its_range_among_the_hybrids_in_decades": 3.2, "in_HSE06": {"coupling_eV_per_u½Å": 0.037, "coupling_taken_at": "Sn_Hf(+1)", "Sommerfeld_factor_at_300_K": 1.0, "coefficient_at_300_K_cm³_per_s": 7.7e-12, "cross_section_cm²": {"150 K": 1.2e-21, "450 K": 2e-17}, "its_activation_energy_near_300_K_eV": 0.21}}, "agreement_between_methods": {"the_level_lies": {"in the gap's lower half": "HSE06, DD-r²SCAN and HISS"}, "the_lower_barrier_on_the_curves_is": {"the hole's": "HSE06, DD-r²SCAN and HISS"}, "the_electron's_capture_is": {"inverted": "HSE06, DD-r²SCAN and HISS"}, "the_hole's_capture_is": {"not inverted": "HSE06, DD-r²SCAN and HISS"}, "range_of_λ_among_the_hybrids_as_percent_of_its_mean": 15}, "atoms_in_HSE06": {"orbital_that_takes_the_carrier": "By Löwdin's projections at x = 0.5 and one k-point, which can make like atoms differ, it has 38% on O8 (mostly p), 23% on O11 (mostly p), 6% on O7 (mostly p) and 6% on O9 (mostly p), and 12% on the half of the atoms that is furthest from the defect.", "bonds_and_near_distances_that_change_most_Å_from_+1_to_0": ["O8–Sn1 2.807 → 2.280", "O8–O11 2.35 → 2.82", "O7–Hf1 2.263 → 2.110", "Sn1–O5 2.173 → 2.280", "O6–Sn1 2.185 → 2.280", "O11–Hf3 2.204 → 2.119", "Hf2–O10 2.178 → 2.254"], "columns": "atom | place at x = 0, in Å from the defect's middle | move to x = 1, in Å | moments at x = 0 and 1, in μB | Bader charges likewise", "nearest_atoms": ["Sn1 | 0.00 0.00 0.00 | 0.01 0.07 0.14 | 0.00 0.00 | 2.71 2.73", "O1 | 0.01 -2.02 -0.27 | 0.00 0.04 0.01 | 0.00 0.00 | -1.51 -1.51", "O2 | -2.03 0.09 0.52 | -0.01 -0.02 0.01 | 0.00 0.00 | -1.51 -1.51", "O3 | 2.03 0.12 0.54 | 0.04 -0.05 -0.01 | 0.00 0.00 | -1.51 -1.51", "O4 | 0.02 2.09 -0.19 | -0.01 0.03 -0.07 | 0.01 0.00 | -1.50 -1.51", "O5 | -1.20 0.06 -1.81 | -0.01 0.02 0.02 | 0.00 0.00 | -1.53 -1.53", "O6 | 1.23 0.05 -1.81 | 0.01 0.02 0.02 | 0.00 0.00 | -1.53 -1.53", "O7 | 0.01 -0.98 1.99 | 0.00 -0.16 0.08 | 0.04 0.00 | -1.51 -1.53", "O8 | -0.17 1.49 2.37 | 0.18 -0.20 -0.31 | 0.55 0.00 | -1.12 -1.53", "Hf1 | 0.01 -3.22 1.64 | 0.00 0.01 0.00 | 0.00 0.00 | 2.85 2.85", "Hf2 | 0.04 3.46 1.62 | -0.02 -0.10 0.02 | 0.00 0.00 | 2.84 2.85", "O9 | -1.22 0.01 4.26 | 0.02 0.07 -0.05 | 0.02 0.00 | -1.53 -1.54", "O10 | 0.02 4.54 -0.28 | -0.01 0.01 0.00 | 0.00 0.00 | -1.53 -1.54", "O11 | -1.16 3.27 3.54 | -0.04 0.10 0.01 | 0.30 0.00 | -1.33 -1.54", "Hf3 | -3.32 3.35 3.12 | 0.04 0.02 0.01 | 0.00 0.00 | 2.85 2.85"]}, "curves_in_HSE06": {"columns": "x | Q in u½Å | the cell's energy in eV above its own minimum, of Sn_Hf(+1) | of Sn_Hf(0). Brackets mark a point that the curve leaves out, as one charge's electrons are changing their state there or before it, and a dash one that wasn't obtained.", "points": ["-1.29 | -4.41 | 2.648 | 8.178", "-0.99 | -3.41 | 1.435 | 5.855", "-0.69 | -2.36 | 0.629 | 3.983", "-0.39 | -1.35 | 0.190 | 2.620", "0.00 | 0.00 | 0.000 | 1.314", "0.25 | 0.86 | 0.060 | 0.741", "0.50 | 1.72 | 0.198 | 0.336", "0.75 | 2.57 | (0.254) | 0.087", "1.00 | 3.43 | (0.220) | 0.000", "1.32 | 4.53 | (0.373) | 0.173", "1.58 | 5.43 | (0.828) | 0.652", "1.81 | 6.21 | (1.617) | 1.464", "2.02 | 6.93 | (2.806) | 2.676"]}, "host_crystal": {"primitive_cell_Å": ["3.2906 3.2906 2.9854", "-3.2906 -3.2906 2.9854", "3.2906 -3.2906 -2.9854"], "supercell_matrix": [[3, 1, 1], [-1, 0, 2], [-2, -3, -2]], "nearest_image_Å": 13.7, "means_over_directions_in_r²SCAN": {"optical_permittivity": 3.72, "static_permittivity": 11.6, "mean_longitudinal_optical_phonon_meV": 95}, "masses_of_one_band_and_valley_in_HSE06": {"electron": {"density_of_states": 6.1, "harmonic_mean": 2.6}, "hole": {"density_of_states": 3.6, "harmonic_mean": 2.3}}}, "notes_on_the_results": {"notes_with_values_in_HSE06_unless_they_name_another_method": ["In r²SCAN a carrier spread over the cell on relaxing, so there are no values."]}, "run_times": ["HSE06 relaxation and search for lower electronic states in our DFT code, 3 runs (180 atoms): 29 to 38 s each on one H100.", "HSE06 in our DFT code: both charges' relaxations, the points of both curves, and the searches for lower electronic states (180 atoms): 268 s on one H100.", "HSE06 relaxation of the perfect supercell, and band edges in the primitive cell, in our DFT code (180 atoms): 23 s on one H200.", "HSE06 electron–phonon couplings with the band edges in our DFT code (180 atoms): 190 s on one H100.", "DD-r²SCAN in our DFT code: both charges' relaxations, the points of both curves, and the searches for lower electronic states (180 atoms): 438 s on one H100.", "DD-r²SCAN relaxation of the perfect supercell, and band edges in the primitive cell, in our DFT code (180 atoms): 21 s on one H200.", "HISS in our DFT code: both charges' relaxations, the points of both curves, and the searches for lower electronic states (180 atoms): 359 s on one H100.", "HISS relaxation of the perfect supercell, and band edges in the primitive cell, in our DFT code (180 atoms): 57 s on one H200.", "r²SCAN in our DFT code: both charges' relaxations, the points of both curves, and the searches for lower electronic states (180 atoms): 1,253 s on 32 vCPUs (AMD EPYC 9755).", "r²SCAN relaxation of the perfect supercell, and band edges in the primitive cell, in our DFT code (180 atoms): 29 s on 32 vCPUs (AMD EPYC)."]}